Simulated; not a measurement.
{"property": "capture of carriers at a defect's level", "host": "Hf₀.₅Zr₀.₅O₂ in hafnia's polar orthorhombic form, with Hf and Zr in alternate (001) planes", "formula": "HfZrO4", "space_group": "Pc", "defect": "a vacancy of O next to a vacancy of O", "symbol": "v_O–v_O", "level": "(-2/-3)", "lies_on": "site 2 of O's 4 kinds (2 Hf and 1 Zr at a mean 2.11 Å in the crystal) and site 3 of O's 4 kinds (2 Hf and 2 Zr at a mean 2.19 Å in the crystal)", "series": ["Capture at the levels of v_O–v_O in Hf₀.₅Zr₀.₅O₂ in hafnia's polar orthorhombic form, with Hf and Zr in alternate (001) planes", "Capture at the (-2/-3) level of v_O in Hf₀.₅Zr₀.₅O₂ in hafnia's polar orthorhombic form, with Hf and Zr in alternate (001) planes, alone and with a neighbouring defect"], "method": "Every value is calculated by DFT, and not measured, in our plane-wave PAW DFT code. Each is under its method's name: the screened hybrid HSE06; DD-r²SCAN, which is r²SCAN with a share of 1/ε∞ = 0.205 of unscreened exact exchange; the middle-range hybrid HISS; or plain r²SCAN, whose gap is too narrow. The cell has 144 sites, on r²SCAN's lattice, with one mean-value k-point and smooth cutoffs centred on 510 eV (HSE06 and HISS) and 540 eV (DD-r²SCAN and r²SCAN). Each charge's start came from a search of many sites, shapes and spins in r²SCAN and HSE06, on an earlier build. HSE06 relaxed those starts. To find two states that a downhill path joins, one charge's structure is then given the other charge and relaxed. Each method relaxed both states at those spins, and followed each along the line through the minima, with closed shells kept unpolarised. Lower electronic states were searched for at both minima's structures, and not at the other points. The points take a looser SCF tolerance than the default, which moved a test's energy by under 0.2 meV. Where the carrier leaves its orbital on the defect, the difference of the two curves is extended as a straight line. Levels have Kumagai and Oba's correction (Phys. Rev. B 89, 195205), and count from that method's own band edges. The ions beyond the cell are added, as a second vibration that a point charge displaces, to the relaxation energies, Huang–Rhys factors, light, barriers and cross-sections. Cross-sections follow Alkauskas, Yan and Van de Walle (Phys. Rev. B 90, 075202), on each method's anharmonic curves. All take HSE06's electron–phonon coupling with the bands within 26 meV of the edge, uncorrected for the cell's charge, and a point charge's Sommerfeld factor at HSE06's harmonic mean mass. That analysis is by our own code. There is no spin–orbit coupling, dispersion term, vibrational entropy or narrowing of the gap by vibrations.", "lab_check": {"result": "This kind missed most of the marks that were set before it was compared with measurements. Only its levels passed. The figures are HSE06's, mostly for Si, Ge and GaN, and no gate oxide or silicon nitride was checked.", "levels": "Passed in HSE06 and DD-r²SCAN, and missed in the other two. 55 of 57 were found, and missed by 0.13 eV on average (10% of the gap), and by up to 0.67. DD-r²SCAN's missed by 0.13, HISS's by 0.18 and r²SCAN's by 0.28. Differences within a host missed by 0.14 eV, which is 90% of their mean size, though those over 0.2 eV had the right sign in 93% of pairs. The only three in oxides (Ga₂O₃ and ZnO) were all about 0.4 eV too shallow (34 to 71% of their depth). HSE06's gaps of GaN and AlN are 8% too narrow, and the other hybrids' 5 to 16% too wide. Oxides' gaps may be further off.", "relaxation_energies": "Missed. 20 were too large by 0.17 eV on average (53% of the measured mean), as an offset and not a factor, and the other hybrids' were larger still. In GaN about 0.07 eV of that comes from how the measured ones are defined. Changes within a host were good to 28%, and those over 0.1 eV had the right sign in 96% of pairs. Ten phonon energies were 37% too low, largely as they leave out the ions beyond the cell.", "light": "Missed. All 16 energies were too low, by 0.45 eV on average (17%; DD-r²SCAN's missed by 12% and HISS's by 11%) and by up to 1.3 in ZnO, though changes over 0.2 eV within a host all had the right sign. Ten widths in GaN were within 11% on average, but their order was unreliable.", "cross_sections": "Missed badly. 30 of 44 got a value. The 16 that release under three times their relaxation energy were off by a median factor of 10, and by up to 10⁵. The other 14 were off by a median factor of about 6,000, and by up to 10¹⁰ or more, nearly all too low, as were all 7 at attractive centres.", "barriers": "Missed. The cross-sections' own had a value for only 11, which missed by 0.02 eV on average, or as much as their size. Of the 16 classical barriers on the curves, 8 were under 0.1 eV, and the rest were 0.12 to 2.3 eV. So a high barrier or a small cross-section here doesn't show that the real capture is slow."}, "known_error": "A random sample, of 69 levels of 25 defects, was repeated in HSE06 in a cell about twice as large, at one k-point. In gaps over 2 eV the levels moved by 0.3% of the gap on average, the relaxation energies by 1.5% of their mean and the barriers by 5% of theirs. In narrower gaps those were 1.3%, 7% and 27%, the last mostly in a few cases. Cross-sections typically moved under twofold, but at worst by over 10⁵ (in Ge). By the later, fuller set of those repeats, about one in nine distances between the minima, and one in seven Huang–Rhys factors, moved by 10% or more. Searching 26 crossings in all coordinates changed their barriers by about 20% of their mean, and lowered 5 by over 0.1 eV. In a small cell, VASP's HSE06 repeated 172 sums of the two relaxation energies to 0.3% of their mean in the wider gaps, and to 0.5% in the narrower. In one more it ended in another electronic state, and was 55% higher. A barrier that rests on an extended curve is rough. Searching 61 defects again, with three times the random moves, found a lower state at 7 of their 183 stable charges (4%).", "definitions": "Q is the mass-weighted distance along the straight line from the higher charge's minimum (x = 0) to the lower's (x = 1). A charge's relaxation energy is its energy at the other's structure above its own minimum. Its phonon energy is from the cell's curvature along Q about that minimum, and its Huang–Rhys factor counts the phonons in its relaxation. A barrier on the curves is the least classical energy at which the two states meet, with the carrier at its band's edge. Tunnelling or a crossing off the line can make a real activation energy far lower, and a repulsive centre's field adds to it. Marcus's is (released − λ)²/4λ, for the mean relaxation energy λ, where the two are within twofold. A capture is inverted if it releases more than the final charge's relaxation energy. Light's energies are vertical ones, between the level and that band's edge. They're given where they lie in the gap and both charges keep the carrier on the defect, and don't show that it glows. A width is at half height, for a Gaussian. It takes one vibration along the line for all those in the cell, and so is narrower than they would give wherever soft and stiff ones both take part. A cross-section is for direct capture by many phonons alone, into one final structure, and is the coefficient over √(3kT/m), with the density-of-states mass. It leaves out capture through excited or hydrogen-like states, other vibrations, Auger capture and light, so a real one can be far larger. The carrier is taken to be in its band, though many oxides trap holes by themselves. A host's atom between the sites, with an empty site beside it, has sometimes just swung aside by about 1 Å, with its bonds whole. A small v is a vacancy.", "notes_with_values_in_HSE06_unless_they_name_another_method": ["In this host HSE06 traps a hole with no defect, about 0.35 eV from its band's edge. So a defect binds one only by as much as its level is deeper than that.", "Some of these results are doubtful; see the notes after them."], "band_gap_eV": {"HSE06": 5.62, "DD-r²SCAN": 6.33, "HISS": 6.49, "r²SCAN": 4.47}, "level_above_valence_band_eV": {"HSE06": 5.36, "DD-r²SCAN": 5.73, "HISS": 6.08, "r²SCAN": 4.52}, "distance_between_the_minima_u½Å": {"HSE06": 2.4, "DD-r²SCAN": 2.46, "HISS": 2.37, "r²SCAN": 2.44}, "longest_move_of_an_atom_Å": {"HSE06": 0.14, "DD-r²SCAN": 0.14, "HISS": 0.13, "r²SCAN": 0.14}, "part_of_each_relaxation_energy_from_ions_beyond_the_cell_eV": 0.29, "states": [{"charge": -2, "net_spin_μB": 0, "structure_in_HSE06": "A 3-fold site of O is empty. A 4-fold site of O is empty. The two empty sites are 2.81 Å apart. Of the host's other atoms, these have drawn together: Zr–O from 3.23 to 2.47 Å.", "relaxation_energy_eV": {"HSE06": 0.85, "DD-r²SCAN": 0.9, "HISS": 0.9, "r²SCAN": 0.81}, "phonon_energy_meV": {"HSE06": 28, "DD-r²SCAN": 29, "HISS": 30, "r²SCAN": 27}, "Huang_Rhys_factor": {"HSE06": 23.0, "DD-r²SCAN": 25.0, "HISS": 24.0, "r²SCAN": 23.0}}, {"charge": -3, "net_spin_μB": 1, "structure_in_HSE06": "A 3-fold site of O is empty. A 4-fold site of O is empty. The two empty sites are 2.81 Å apart. Of the host's other atoms, these have drawn together: Hf–Zr from 3.72 to 3.03 Å and Zr–O from 3.23 to 2.53 Å. Of the host's other atoms, these have drawn apart: O–Zr from 2.15 to 2.85 Å and Zr–O from 2.26 to 2.99 Å.", "relaxation_is_a_rough_one_from_an_extended_curve_in": "r²SCAN", "relaxation_energy_eV": {"HSE06": 0.61, "DD-r²SCAN": 0.68, "HISS": 0.73, "r²SCAN": 0.68}, "phonon_energy_meV": {"HSE06": 28, "DD-r²SCAN": 29, "HISS": 30, "r²SCAN": 26}, "Huang_Rhys_factor": {"HSE06": 15.0, "DD-r²SCAN": 17.0, "HISS": 18.0, "r²SCAN": 19.0}}], "electron_capture": {"reaction": "v_O–v_O(-2) + e⁻ → v_O–v_O(-3)", "centre": "repulsive", "energy_released_eV": {"HSE06": 0.26, "DD-r²SCAN": 0.6, "HISS": 0.42, "r²SCAN": -0.05}, "barrier_rests_on_an_extended_curve_in": "DD-r²SCAN and r²SCAN", "barrier_on_the_curves_eV": {"HSE06": 0.09, "DD-r²SCAN": 0.01, "HISS": 0.05}, "Marcus's_barrier_eV": {"HSE06": 0.08, "DD-r²SCAN": 0.01, "HISS": 0.05, "r²SCAN": 0.21}, "absorbed_light_that_frees_the_carrier_eV": {"HSE06": 1.11, "DD-r²SCAN": 1.5, "HISS": 1.31, "r²SCAN": 0.76}, "direct_multiphonon_cross_section_at_300_K_cm²": {"HSE06": 4.8e-19, "DD-r²SCAN": 7.1e-18, "HISS": 1.4e-18, "r²SCAN": 2.3e-21}, "its_range_among_the_hybrids_in_decades": 1.2, "in_HSE06": {"coupling_eV_per_u½Å": 0.04, "coupling_taken_at": "v_O–v_O(-3)", "Sommerfeld_factor_at_300_K": 0.0004, "coefficient_at_300_K_cm³_per_s": 4.1e-12, "cross_section_cm²": {"150 K": 1.8e-20, "450 K": 2.4e-18}, "its_activation_energy_near_300_K_eV": 0.11}}, "hole_capture": {"reaction": "v_O–v_O(-3) + h⁺ → v_O–v_O(-2)", "centre": "attractive", "energy_released_eV": {"HSE06": 5.36, "DD-r²SCAN": 5.73, "HISS": 6.08, "r²SCAN": 4.52}, "barrier_rests_on_an_extended_curve_in": "HSE06, DD-r²SCAN, HISS and r²SCAN", "barrier_on_the_curves_eV": {"HSE06": "over 2.5", "DD-r²SCAN": "over 2.5", "HISS": "over 2.5", "r²SCAN": "over 2.5"}, "Marcus's_barrier_eV": {"HSE06": "over 2.5", "DD-r²SCAN": "over 2.5", "HISS": "over 2.5", "r²SCAN": "over 2.5"}, "emitted_light_eV": {"HSE06": 4.51, "DD-r²SCAN": 4.83, "HISS": 5.18, "r²SCAN": 3.71}, "its_width_at_0_K_eV": {"HSE06": 0.47, "DD-r²SCAN": 0.48, "HISS": 0.49, "r²SCAN": 0.47}, "doubts_on_the_cross_section": "In HSE06 the capture releases over three times its relaxation energy, where one vibration gives far too little, and other routes usually take over. The coupling along the line is very weak, as it is where symmetry forbids it, so other vibrations, or a band just past the edge, may carry the capture. An attractive centre often captures much faster through its hydrogen-like states.", "direct_multiphonon_cross_section_at_300_K_cm²": {"HSE06": "under 1e-24", "DD-r²SCAN": "under 1e-24", "HISS": "under 1e-24", "r²SCAN": "under 1e-24"}, "in_HSE06": {"coupling_eV_per_u½Å": 0.0025, "coupling_taken_at": "v_O–v_O(-3)", "Sommerfeld_factor_at_300_K": 27.0}}, "agreement_between_methods": {"the_level_lies": {"in the gap's upper half": "HSE06, DD-r²SCAN and HISS", "outside the gap": "r²SCAN"}, "the_lower_barrier_on_the_curves_is": {"the electron's": "HSE06, DD-r²SCAN, HISS and r²SCAN"}, "the_electron's_capture_is": {"not inverted": "HSE06, DD-r²SCAN, HISS and r²SCAN"}, "the_hole's_capture_is": {"inverted": "HSE06, DD-r²SCAN, HISS and r²SCAN"}, "range_of_λ_among_the_hybrids_as_percent_of_its_mean": 10}, "atoms_in_HSE06": {"orbital_that_takes_the_carrier": "By Löwdin's projections at x = 0.5 and one k-point, which can make like atoms differ, it has 47% on Zr1 (mostly d), 12% on Hf3 (mostly d) and 10% on Hf1 (mostly d), and 4% on the half of the atoms that is furthest from the defect.", "bonds_and_near_distances_that_change_most_Å_from_-2_to_-3": ["Hf3–Zr1 3.256 → 3.059", "O12–Zr1 2.684 → 2.848", "Zr1–O14 2.861 → 2.989", "Hf1–Zr1 3.134 → 3.034", "O11–Zr2 2.305 → 2.391", "O1–Hf4 2.275 → 2.190", "O13–Hf3 2.102 → 2.186", "Hf3–Hf1 3.660 → 3.584", "Zr1–O10 2.054 → 2.119"], "shortest_distances_between_a_vacancy's_neighbours_Å": ["Hf–Zr 3.13 → 3.03 (3.72 in the perfect crystal)", "Hf–Zr 3.26 → 3.06 (3.43 in the perfect crystal)", "Hf–Zr 3.32 → 3.33 (3.48 in the perfect crystal)", "Zr–Hf 3.35 → 3.36 (3.43 in the perfect crystal)", "Zr–Zr 3.35 → 3.40 (3.54 in the perfect crystal)", "Hf–Zr 3.47 → 3.49 (3.48 in the perfect crystal)"], "columns": "atom | place at x = 0, in Å from the defect's middle | move to x = 1, in Å | moments at x = 0 and 1, in μB | Bader charges likewise", "nearest_atoms": ["Zr1 | 0.92 -1.97 -1.18 | -0.05 0.04 0.11 | 0.00 0.50 | 1.73 1.47", "Zr2 | -1.54 0.36 -1.40 | 0.01 -0.06 0.05 | 0.00 -0.01 | 2.14 2.12", "Hf1 | 1.18 0.26 1.00 | 0.00 -0.01 0.01 | 0.00 0.09 | 2.00 1.95", "Hf2 | -1.43 2.70 0.94 | 0.00 0.00 0.00 | 0.00 0.00 | 2.18 2.16", "Hf3 | -1.39 -2.34 1.08 | 0.07 0.03 -0.05 | 0.00 0.17 | 2.42 2.21", "Zr3 | 0.88 2.66 -1.48 | 0.01 0.01 -0.01 | 0.00 -0.01 | 2.48 2.49", "O1 | -0.34 -3.58 -0.26 | 0.04 -0.10 0.00 | 0.00 0.03 | -1.42 -1.42", "O2 | 2.73 -0.85 0.07 | 0.07 0.04 0.05 | 0.00 0.02 | -1.42 -1.42", "O3 | -0.19 1.33 2.17 | 0.00 0.01 0.01 | 0.00 0.00 | -1.42 -1.42", "O4 | 0.33 3.69 0.29 | 0.00 0.00 0.00 | 0.00 0.00 | -1.40 -1.40", "O5 | -0.10 1.33 -2.79 | 0.00 0.02 0.01 | 0.00 0.00 | -1.42 -1.41", "O6 | 2.26 1.67 -0.25 | -0.01 0.00 0.01 | 0.00 0.00 | -1.42 -1.42", "O7 | -2.21 -0.62 0.38 | -0.06 0.01 0.04 | 0.00 0.02 | -1.41 -1.41", "O8 | -2.97 1.71 -0.25 | 0.00 0.01 0.00 | 0.00 0.00 | -1.40 -1.40", "O9 | -0.81 -1.38 -2.25 | 0.04 0.05 -0.12 | 0.00 0.03 | -1.38 -1.39", "O10 | 1.90 -0.73 -2.50 | -0.01 0.03 0.03 | 0.00 0.02 | -1.37 -1.38", "Hf4 | 1.23 -4.66 0.97 | 0.00 0.01 -0.01 | 0.00 0.02 | 2.76 2.74", "O11 | -2.75 1.73 -2.81 | -0.02 0.01 -0.01 | 0.00 0.00 | -1.40 -1.40", "O12 | -0.18 -3.78 -2.83 | -0.06 -0.06 -0.05 | 0.00 0.01 | -1.39 -1.38", "O13 | -2.79 -3.35 2.29 | -0.01 0.01 -0.02 | 0.00 0.01 | -1.38 -1.39", "O14 | 2.63 -3.48 -2.90 | -0.01 -0.01 -0.01 | 0.00 0.00 | -1.36 -1.35"]}, "curves_in_HSE06": {"columns": "x | Q in u½Å | the cell's energy in eV above its own minimum, of v_O–v_O(-2) | of v_O–v_O(-3). Brackets mark a point that the curve leaves out, as one charge's electrons are changing their state there or before it, and a dash one that wasn't obtained.", "points": ["-2.22 | -5.33 | 2.605 | –", "-1.62 | -3.90 | 1.399 | (1.839)", "-1.05 | -2.53 | 0.595 | (1.029)", "-0.50 | -1.21 | 0.136 | (0.532)", "0.00 | 0.00 | 0.000 | (0.327)", "0.25 | 0.60 | 0.035 | 0.257", "0.50 | 1.20 | 0.139 | 0.123", "0.75 | 1.80 | 0.316 | 0.032", "1.00 | 2.40 | 0.564 | 0.000", "1.52 | 3.66 | 1.319 | 0.159", "2.01 | 4.83 | 2.272 | 0.615", "2.50 | 6.01 | (3.450) | 1.410", "3.01 | 7.24 | – | 2.606"]}, "host_crystal": {"primitive_cell_Å": ["0.0000 5.0511 0.0000", "-0.0077 0.0000 5.0781", "5.2654 0.0000 -0.0080"], "supercell_matrix": [[-2, 1, -1], [1, -2, -1], [-1, -2, 1]], "nearest_image_Å": 12.5, "means_over_directions_in_r²SCAN": {"optical_permittivity": 4.88, "static_permittivity": 23.6, "mean_longitudinal_optical_phonon_meV": 83}, "masses_of_one_band_and_valley_in_HSE06": {"electron": {"density_of_states": 1.8, "harmonic_mean": 1.8}, "hole": {"density_of_states": 2.5, "harmonic_mean": 1.7}}}, "notes_on_the_results": {"notes_with_values_in_HSE06_unless_they_name_another_method": ["v_O–v_O(-3) is never the lowest charge (a negative U), by at least 0.08 eV: -2 and -4 are equal at 5.28 eV from the valence band's edge, though their lowest states and its own aren't all on one kind of site.", "In HSE06, DD-r²SCAN and HISS the carrier changes its orbital on the defect between the minima. The curves keep to one orbital, so barriers beyond that change are less sure.", "In r²SCAN the level lies outside the gap, so one of the two charges would give up its carrier to a band."]}, "run_times": ["HSE06 relaxation and search for lower electronic states in our DFT code, 3 runs (142 atoms): 31 to 36 s each on one H100.", "HSE06 in our DFT code: both charges' relaxations, the points of both curves, and the searches for lower electronic states (142 atoms): 228 s on one H100.", "HSE06 relaxation of the perfect supercell, and band edges in the primitive cell, in our DFT code (144 atoms): 24 s on one H200.", "HSE06 electron–phonon couplings with the band edges in our DFT code (142 atoms): 147 s on one H100.", "DD-r²SCAN in our DFT code: both charges' relaxations, the points of both curves, and the searches for lower electronic states (142 atoms): 333 s on one H100.", "DD-r²SCAN relaxation of the perfect supercell, and band edges in the primitive cell, in our DFT code (144 atoms): 24 s on one H200.", "HISS in our DFT code: both charges' relaxations, the points of both curves, and the searches for lower electronic states (142 atoms): 297 s on one H100.", "HISS relaxation of the perfect supercell, and band edges in the primitive cell, in our DFT code (144 atoms): 34 s on one H200.", "r²SCAN in our DFT code: both charges' relaxations, the points of both curves, and the searches for lower electronic states (142 atoms): 1,356 s on 32 vCPUs (AMD EPYC 9755).", "r²SCAN relaxation of the perfect supercell, and band edges in the primitive cell, in our DFT code (144 atoms): 17 s on 32 vCPUs (AMD EPYC)."]}